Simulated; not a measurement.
{"formula": "Ca4SiBr4", "space_group": "C2/m", "property": "electric field gradients and quadrupole couplings", "method": {"name": "r²SCAN+rVV10", "program": "dft", "known_error": "In our tests on 74 crystals, 83 quadrupole couplings of various elements lay typically 10% from the measured ones, and within 25% four times in five, though small ones can be far off."}, "notes": ["The gradients are for atoms at rest. Vzz is the tensor's principal value of largest size. A coupling is the size of eQVzz/h, for the isotope's tabulated quadrupole moment Q (Stone, IAEA, INDC(NDS)-0833, 2021). A site's number counts its element's sites in the structure's order."], "caution": "Some of these results are doubtful; see the notes after them.", "values": {"sites": {"Ca1": {"Vzz_1e21_V_per_m2": -3.68, "asymmetry": 0.1, "isotope": "43Ca", "quadrupole_coupling_size_MHz": 3.63, "highest_NQR_line_MHz": 0.776}, "Ca2": {"Vzz_1e21_V_per_m2": 3.13, "asymmetry": 0.85, "isotope": "43Ca", "quadrupole_coupling_size_MHz": 3.09, "highest_NQR_line_MHz": 0.611}, "Si": {"Vzz_1e21_V_per_m2": 0.76, "asymmetry": 0.57}, "Br1": {"Vzz_1e21_V_per_m2": -6.32, "asymmetry": 0.59, "Vzz_axis": "towards a neighbouring Ca", "isotope": "79Br", "quadrupole_coupling_size_MHz": 47.2, "highest_NQR_line_MHz": 24.9}, "Br2": {"Vzz_1e21_V_per_m2": 3.71, "asymmetry": 0.11, "Vzz_axis": "towards a neighbouring Ca", "isotope": "79Br", "quadrupole_coupling_size_MHz": 27.7, "highest_NQR_line_MHz": 13.9}}}, "structure": {"cell": {"a": 14.185, "b": 4.28, "c": 10.211, "beta": 119.26}, "sites": [["Ca", "4i", 0.1864, 0, 0.2833], ["Ca", "4i", 0.4153, 0, 0.0988], ["Si", "2a", 0, 0, 0], ["Br", "4i", 0.1972, 0, 0.7969], ["Br", "4i", 0.3856, 0, 0.5834]], "relaxed_in": "r²SCAN+rVV10", "starting_structure": "a guess, made by putting other elements into another crystal's structure, and relaxing or resizing it with learned potentials"}, "ground_state": {"method": "r²SCAN+rVV10", "program": "dft", "energy_above_hull_meV_per_atom": 0, "magnetic_order": "none"}, "notes_on_the_results": {"notes": ["By Löwdin's projections, Br1's p orbital along the axis of Vzz holds 1.86 electrons, and the two across it 1.81 each on average; Br2's p orbital along the axis of Vzz holds 1.81 electrons, and the two across it 1.84 each on average. These counts move charge from anions to cations, so they compare only between sites with like neighbours, and to about 0.03 electron. In our tests an imbalance of under 0.2 electron followed the gradient poorly.", "Where the asymmetry is near 1, Vzz's sign and axis say little.", "The remaining notes are on the crystal's structure and ground state.", "At its size, the gap in r²SCAN+rVV10 is typically 20 to 40% too narrow, by our tests, and can be under half the real one."]}, "run_times": {"this_property": ["r²SCAN+rVV10 single point with electric field gradients (9 atoms, 144 k-points): 38 s on 4 vCPUs (Intel Xeon).", "r²SCAN+rVV10 single point (9 atoms, 144 k-points): 48 s on 4 vCPUs (Intel Xeon).", "Together these used 5.7 vCPU-minutes."]}}